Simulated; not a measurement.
{"formula": "LiAlSi", "space_group": "F-43m", "property": "elastic stiffness", "method": {"name": "r²SCAN, from the stresses under strains of about 1% with the atoms relaxed, at 0 K", "program": "dft", "known_error": "In our tests of r²SCAN on semiconductors and insulators without moments, the bulk modulus was typically 6% from the measured one (167 crystals), and the shear modulus 4%, mostly too high (57)."}, "notes": ["The constants are the independent ones, in Voigt's notation.", "The first three moduli are a polycrystal's, as Hill's means of Reuss's and Voigt's bounds, and they give the sound speeds and the Debye temperature. The hydrostatic bulk modulus is a single crystal's, in the limit of zero pressure. The minimum conductivity is Cahill's estimate of what vibrations alone would carry in the same solid fully disordered, at high temperature, and isn't the crystal's.", "An elastically stable crystal can still have unstable vibrations."], "caution": "The crystal's structure or ground state is in some doubt; see the notes after the results.", "values": {"bulk_modulus_GPa": 67.3, "shear_modulus_GPa": 61.3, "young_modulus_GPa": 141, "poisson_ratio": 0.15, "elastically_stable": true, "elastic_constants_GPa": {"C11": 141, "C12": 30.6, "C44": 65.8}, "density_g_per_cm3": 1.99, "hydrostatic_bulk_modulus_GPa": 67.3, "bulk_modulus_bounds_GPa": [67.3, 67.3], "shear_modulus_bounds_GPa": [61.0, 61.5], "universal_anisotropy_index": 0.04, "bulk_over_shear_modulus": 1.1, "young_moduli_along_x_y_z_GPa": [130, 130, 130], "linear_compressibilities_along_x_y_z_per_TPa": [4.96, 4.96, 4.96], "longitudinal_sound_speed_km_per_s": 8.66, "transverse_sound_speed_km_per_s": 5.55, "mean_sound_speed_km_per_s": 6.1, "debye_temperature_K": 702, "minimum_lattice_thermal_conductivity_W_per_m_K": 1.6}, "structure": {"cell": {"a": 5.918}, "sites": [["Li", "4a", 0, 0, 0], ["Al", "4b", 0.5, 0.5, 0.5], ["Si", "4c", 0.25, 0.25, 0.25]], "relaxed_in": "r²SCAN", "starting_structure": "a measured one from the Crystallography Open Database"}, "ground_state": {"method": "r²SCAN", "program": "dft", "energy_above_hull_meV_per_atom": 0, "magnetic_order": "none"}, "notes_on_the_results": {"notes": ["The remaining notes are on the crystal's structure and ground state.", "In r²SCAN, a gap as narrow as this crystal's is often half the real one, or less."]}, "run_times": {"this_property": ["r²SCAN relaxation in a fixed cell for the elastic constants, 2 runs (3 atoms, 18×18×18 k-mesh): 19 s (3 steps) and 67 s (4 steps) on 4 vCPUs."]}}